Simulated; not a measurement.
{"step": "CH3C(CH2)C(CH3)CH3* → dmbd* + H*", "abbreviations": {"dmbd": "2,3-dimethylbutadiene, C6H10"}, "face": "RuAl(110)", "about": "Part of a network of reactions for the thermal atomic layer deposition of RuAl on itself. The slab was cut from the crystal at rev-vdW-DF2's lattice (a = 2.993 Å), and is 6.3 Å thick, with its lowest 50% of atoms held and Al and Ru outermost. In rev-vdW-DF2 its surface energy is 42% above that of the lowest face that was tried, (100), at chemical potentials midway between those of the film's equilibria with its two neighbouring solids. In rev-vdW-DF2's tests of this slab with Cl, CO and an adatom, a finer k-mesh than the energies' moved an energy of adsorption by up to 0.007 eV (0.4%), a wider cell (where the site was the same) by 0.01 eV (0.6%), and more held layers by 0.05 eV (2.7%), where the percentages are of those energies' mean size. The clean slab has no moment in rev-vdW-DF2, but r²SCAN+rVV10 has a magnetic state that is 1 meV an atom lower, which isn't used.", "method": "Plane-wave PAW DFT in our DFT code. rev-vdW-DF2 made the structures and vibrations, from starts that learned potentials proposed, and r²SCAN+rVV10, optB88-vdW and RPBE are single points on those structures. optB88-vdW is close kin to rev-vdW-DF2, so their agreement shows little, and RPBE has no dispersion, so it binds large fragments too weakly. A star marks what is adsorbed. Each fragment is alone in its cell on a clean face, where a film that grows is crowded and rough. Energies are electronic, with no zero-point energy unless they say so. The slab is Al32Ru32, with its lowest 32 atoms held, in a cell of 1.01 nm² by 22.5 Å, with a dipole correction. Its k-mesh is 2×2 shifted for structures and 3×3 for energies, which are extrapolated from a Gaussian smearing of 0.2 eV. Each energy had a search for lower electronic states. rev-vdW-DF2's also tested for a magnet, and the other methods have spin only where it found one. Wavenumbers are with the slab held still, so by the reduced mass the stretch of a bond to one of its atoms is too low, by up to about half where that atom is much the lighter. Reactants and products are each at their lowest found, and apart, from runs that aren't among those timed here. Atoms count as bonded within 1.22 times the sum of their covalent radii plus 0.1 Å, and hollows of different stacking aren't told apart.", "search": "The learned potential PET-MAD began 18 scans and 40 guesses with the bonds half made, and refined the lowest, which it also tried at 24 other places. Another learned potential climbed from 32 copies of the lowest tops. DFT tried 4 of the lowest paths, and a lower one may exist. Moves between sites and conformers are taken to be faster than the step. One calculator jumped between all these structures, which is the likely cause of any warning on its trajectory's energy.", "known_errors": ["Against 15 barriers of small molecules on Ru, Rh, Ir and NiAl, derived from measurements (three are those of functionals that match molecular beams, one of them RPBE), the mean absolute error was 0.41 eV (46% of the mean size) in rev-vdW-DF2, 0.50 (55%) in r²SCAN+rVV10, 0.35 (39%) in optB88-vdW and 0.16 (18%) in RPBE. On average rev-vdW-DF2 put the 7 from the gas 0.56 eV (77%) too low, the 5 splittings on the surface 0.29 eV (31%) too low and the 3 recombinations 0.28 eV (22%) too high. In rev-vdW-DF2, 29 differences between them of over 0.2 eV (0.87 on average) were 58% off, and 86% had the right sign. So rev-vdW-DF2 missed our pass mark (0.2 eV and 25%, with differences under 50% off and 85% right in sign). RPBE met it. Trends between faces are barely tested. No measured case had a halogen, a precursor or a large ligand, or was on Mo or a silicide.", "A random 162 steps were searched again on PET-MAD alone, about three times as hard and from another seed. In rev-vdW-DF2 its top was over 0.1 eV lower (about 14% of a typical barrier) in 24, and that much higher in 11. Only 10 of the lower ones were converged saddles that lead to the products, and those were at most 0.5 eV lower.", "As a test of the program alone, VASP made r²SCAN+rVV10 single points on the same structures for 1099 steps of smaller fragments without spin. Its barriers differed from our DFT code's by a mean 0.004 eV (0.6% of their mean size), and by at most 0.03."], "outcome": "The top is a saddle that was converged on DFT's forces, with a negative curvature along its mode. DFT relaxations from its two sides gave the structures before and after it. Those could stop at 0.05 eV/Å, so either may be a shelf and no true minimum.", "top_above_the_reactants_eV": {"rev-vdW-DF2": 0.12, "r²SCAN+rVV10": 0.14, "optB88-vdW": 0.15, "RPBE": 0.16, "range": "0.04 eV, 28% of their mean size (0.03 eV without RPBE)"}, "reaction_energy_eV": {"rev-vdW-DF2": -0.49, "r²SCAN+rVV10": -0.49, "optB88-vdW": -0.47, "RPBE": -0.42, "range": "0.07 eV, 15% of their mean size (0.02 eV without RPBE)", "signs": "agree"}, "rates": {"about": "By transition-state theory, at kT/h over the highest in free energy of the top and the two sides, with no tunnelling, diffusion or count of equivalent paths. Where two fragments meet, a constant is per site, and is to be multiplied by both coverages. The adsorbate's atoms vibrate harmonically on a rigid slab, with imaginary modes and those under 50 cm⁻¹ raised to that, which understates the entropy of what is loosely bound.", "°C": [200, 300, 400], "forward": {"rev-vdW-DF2_zero_point_change_to_the_top_eV": -0.07, "rev-vdW-DF2_prefactor_over_the_top_at_300_°C_per_s": "2.0e+12", "log10_rate_constant_per_s": {"rev-vdW-DF2": [11.8, 11.9, 12.0], "r²SCAN+rVV10": [11.5, 11.7, 11.8], "optB88-vdW": [11.4, 11.6, 11.7], "RPBE": [11.3, 11.5, 11.6], "range": [0.5, 0.4, 0.4], "range_without_RPBE": [0.4, 0.3, 0.3]}}, "backward": {"rev-vdW-DF2_zero_point_change_to_the_top_eV": 0.01, "rev-vdW-DF2_prefactor_over_the_top_at_300_°C_per_s": "4.0e+12", "log10_rate_constant_per_s": {"rev-vdW-DF2": [6.0, 7.1, 8.0], "r²SCAN+rVV10": [5.8, 7.0, 7.8], "optB88-vdW": [5.8, 7.0, 7.9], "RPBE": [6.3, 7.4, 8.2], "range": [0.5, 0.4, 0.4], "range_without_RPBE": [0.2, 0.1, 0.2]}}}, "in_rev-vdW-DF2": {"apart": {"CH3C(CH2)C(CH3)CH3*": "C to 2 Ru; H to 1 Ru; C to 1 Ru (×2)", "dmbd*": "C to 1 Ru (×4)", "H*": "H to 2 Ru"}, "along_the_path": {"before": {"eV_against_the_top_on_the_structures_mesh": 0.0, "parting_C10–H12_Å": 1.26, "bonded": "C to 1 Ru (×4); H to 1 Ru"}, "top": {"eV_against_the_top_on_the_structures_mesh": 0.0, "parting_C10–H12_Å": 1.35, "bonded": "C to 1 Ru (×4); H to 1 Ru"}, "after": {"eV_against_the_top_on_the_structures_mesh": -0.47, "parting_C10–H12_Å": 2.25, "bonded": "C to 1 Ru (×4); H to 1 Al and 2 Ru"}}, "at_the_top": {"bonds_to_the_slab_Å": {"C1–Ru(s)": [2.22], "C4–Ru(s)": [2.22], "C9–Ru(s)": [2.25], "C10–Ru(s)": [2.29], "H12–Ru(s)": [1.73]}, "own_bonds_Å": {"C1–C4": 1.43, "C4–C5": 1.52, "C4–C9": 1.5, "C9–C10": 1.46, "C10–H12": 1.35, "C9–C14": 1.53}, "bader_charge_e": -0.39, "bader_charges_e": {"C1": -0.18, "C4": -0.09, "C5": 0.02, "C9": -0.1, "C10": -0.1, "C14": 0.01}, "work_function_eV": {"clean": 4.91, "with_it": 4.04}, "d_band_centre_of_the_bonded_atoms_when_clean_eV": -0.83, "largest_move_of_a_slab_atom_Å": 0.33, "wavenumbers_cm-1": "341i 62 87 107 207 220 278 284 308 337 380 412 421 440 466 520 656 740 741 865 904 926 966 976 1006 1013 1053 1127 1153 1221 1261 1314 1356 1360 1410 1418 1423 1434 1441 1453 1689 2889 2890 2938 2941 2986 2998 3005 3011 3076 3079", "structure_Å": "C1 0.00 0.00 2.26; H2 -0.16 -1.01 2.66; H3 -0.84 0.66 2.47; C4 1.34 0.50 2.28; C5 2.37 -0.38 2.98; H6 3.40 -0.28 2.59; H7 2.40 -0.12 4.06; H8 2.10 -1.44 2.89; C9 1.59 1.98 2.28; C10 2.93 2.49 2.54; H11 2.96 3.38 3.18; H12 3.53 3.17 1.53; H13 3.71 1.77 2.81; C14 0.49 2.84 2.90; H15 -0.51 2.71 2.44; H16 0.74 3.90 2.83; H17 0.38 2.56 3.97; Ru(s) 0.79 0.03 0.18; Ru(s) 2.49 2.55 0.29"}}, "run_times": ["a search for a fragment's poses with the learned potential PET-MAD (81 atoms): 648 s on 16 vCPUs (Intel Xeon).", "a search for a step's saddles with the learned potential PET-MAD (81 atoms): 1,033 s on 16 vCPUs (Intel Xeon).", "rev-vdW-DF2 search for a saddle and its ends in our DFT code, with the learned potential PET-MAD choosing the steps, 2 runs (81 atoms): 205 to 1,527 s each on 16 vCPUs (AMD EPYC, Intel Xeon).", "rev-vdW-DF2 relaxation of a slab in our DFT code (64 atoms): 22 s on 16 vCPUs (AMD EPYC).", "rev-vdW-DF2 single point on a slab in our DFT code, with a search for lower electronic states, 3 runs (64 to 81 atoms): 40 to 566 s each on 16 vCPUs (Intel Xeon).", "r²SCAN+rVV10 single point on a slab in our DFT code, with a search for lower electronic states, 2 runs (64 to 81 atoms): 60 to 438 s each on 16 vCPUs (AMD EPYC, Intel Xeon).", "optB88-vdW single point on a slab in our DFT code, with a search for lower electronic states, 2 runs (64 to 81 atoms): 41 to 61 s each on 16 vCPUs (Intel Xeon).", "RPBE single point on a slab in our DFT code, with a search for lower electronic states, 2 runs (64 to 81 atoms): 22 to 72 s each on 16 vCPUs (Intel Xeon).", "searches for saddles and their ends with a learned potential, and not DFT (81 atoms): 11 s on one shared H100.", "rev-vdW-DF2 force constants of an adsorbate by finite differences in our DFT code, 3 runs (81 atoms): 473 to 922 s each on 16 vCPUs (Intel Xeon)."]}